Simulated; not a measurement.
{"case": "B in place of Si at the interface of TiSi(111) on Si(001)", "method": "The results below are calculated by density functional theory, and not measured. Each follows the name of its functional. The learned potential PET-MAD relaxed 303 starting structures. From its lowest, undistorted sites and displacements of the best, r²SCAN in our DFT code (PAW, 500 eV, Gaussian smearing of 0.1 eV) relaxed 30 to 0.02 eV/Å on a shifted 3×2 k-mesh, and gave the listed sites' values on 6×4. The slab has a dipole correction. Its two ends are held, at the distance that PET-MAD's relaxation or else the clean cell gave, unless r²SCAN's stress across it was over 0.3 GPa and so reset that. HSE06, also in our DFT code, ran on the whole cell at r²SCAN's structures. Its value is its difference from r²SCAN on 3×2, added to r²SCAN's. Taking that on 2×1 instead moves the energies and shifts that are given by up to 0.02 eV. For 3 of HSE06's sites our DFT code warned that a state with a gap or unpaired electrons might lie lower, which wasn't pursued. Band edges are the bulk crystal's in the same functional, placed in the cell by the potential at its atoms. For the lower density, only each region's lowest site, and any undistorted rival of a distorted one, were relaxed again by r²SCAN in a wider cell, with spin where they had it and values on 2×3. The meshes leave a change of under about 0.03 eV between the densities unresolved. A site has spin only where a moment is given. Nothing has spin–orbit coupling.", "check_against_measurements": "This method failed its check against measurements: r²SCAN missed 14 segregation and partition energies at silicides and germanides by 0.46 eV (root mean square), against 0.28 eV for guessing zero, though nearly all of those rest on one study each and about half weren't at equilibrium. Its shifts at the lowest site missed 22 measured changes in the effective barrier, mostly at unknown densities of dopant, by 0.26 eV, against 0.29 eV for guessing no change, and had the right sign for only 11 of the 15 that were 0.1 eV or more. No measurement tested the segregation energy from the semiconductor's interior, which site is lowest, the barriers themselves, or any value in HSE06 or at the lower density.", "numerical_checks": "In 24 cases at contacts, r²SCAN single points in VASP came within 0.08 eV of our DFT code's for one segregation energy each and any shift, and a finer k-mesh moved those by up to 0.04 eV. A longer search found no lower site for that energy but for a form of Se in Si that only a dense sheet can take. A slab thinner by a fifth moved four dopants' energies at one contact by up to 0.07 eV from the semiconductor's interior and 0.13 eV from the metal's.", "limits": "This is one ordered interface at 0 K, with one dopant atom in each cell. It has no steps, dislocations, vacancies, clusters or second phases, which can dominate a real sample, and nothing tests whether so much of the dopant would dissolve.", "interface": "Calculated figures here are r²SCAN's, unless another method is named. TiSi (FeB type, space group Pnma, with a = 6.51, b = 3.63 and c = 4.99 Å before straining) is laid with its (111) face on Si(001), and its [1 0 −1] direction along the semiconductor's [1 0 0]. The semiconductor has r²SCAN's own lattice, and the contact is strained to fit it, by −0.3% along that direction and +1.3% across it, with a shear strain of 2.8%. This orientation was picked because it fits a small cell, and needn't be the one in which a real film grows. The Si ends in a plane of 6 Si, with 1 bond between those atoms. The next plane has 3 Si, and the one over it 4 Ti and 2 Si. The bonds from the semiconductor to the contact, up to 1.2 times the sum of the covalent radii, are 14 Si–Ti of 2.57 to 3.15 Å and 7 Si–Si of 2.34 to 2.54 Å. The slab has 29 Å of the semiconductor under 16 Å of the contact. The contact's far face is held on the strained crystal's sites, and is bare. Hydrogen closes every bond of the semiconductor's far face. The learned potential PET-MAD searched over where each crystal ends and how the two lie, with single atoms of Ti and Si added or removed, and r²SCAN relaxed 10 of its lowest structures. The lowest of those was taken. Short anneals with that potential then found no lower arrangement of the same atoms. The search may have missed a lower structure, and kept only abrupt ones, so any mixing or further reaction of the two crystals is left out. The structure wasn't compared with a measured one.", "definitions": "The segregation energy is that of the cell with B on the lowest site found at the interface, less that with it on the lowest found in one side's interior, both in place of Si. It is negative where the dopant prefers the interface, which reaches from about 3.9 Å under the boundary to 3.5 Å over it. The boundary is the height at which Si, below, meets TiSi. The energies in sites count from that lowest site at the interface. Every cell is neutral and has one dopant, so in an interior too the dopants form a sheet. Its carriers can pass to the other side, 1 to 2 nm away, so that reference isn't a bulk crystal's at a set Fermi level. The shift is the doped cell's barrier for electrons less the clean cell's, from the electrostatic potential at the deep atoms of each side, so that it includes any band bending in the first 1 to 2 nm. The barrier for holes changes by as much the other way. A barrier lies between the Fermi level and a band edge of bulk Si, and is negative where the Fermi level is in that band. B was also tried in place of Ti or as an interstitial, with DFT only where the potential put that near the lowest. Sites that replace different atoms are compared at the chemical potentials that the crystals Si and TiSi set.", "warnings": ["Some of these results are doubtful; see the notes after them."], "dopant_density_in_1e14_per_cm2": 1.12, "segregation_energy_eV": {"from the interior of Si": {"r2SCAN": -1.06, "HSE06": -1.25}, "from the interior of TiSi": {"r2SCAN": -0.63, "HSE06": -0.65}}, "electron_barrier_shift_eV": {"r2SCAN": 0.04, "HSE06": 0.04}, "lowest_site_at_the_interface": {"relaxed_in": "r2SCAN", "place": "the first atomic layer of TiSi", "sort": "in place of Si", "height_over_the_boundary_A": 1.0, "neighbours": "2 Si at 1.97 to 2.05 Å and 4 Ti at 2.30 to 2.53 Å", "replaces_atom": 114, "moved_off_that_site_A": 0.5}, "partition_energy_eV": {"inside TiSi less inside Si": {"r2SCAN": -0.43, "HSE06": -0.59}}, "barriers_eV": {"r2SCAN": {"clean": {"for electrons": 0.38, "for holes": 0.4}, "doped": {"for electrons": 0.42, "for holes": 0.36}}, "HSE06": {"clean": {"for electrons": 0.52, "for holes": 0.63}, "doped": {"for electrons": 0.56, "for holes": 0.59}}}, "at_a_lower_density_in_r2SCAN": {"dopant_density_in_1e14_per_cm2": 0.56, "segregation_energy_eV": {"from the interior of Si": -0.94, "from the interior of TiSi": -0.64}, "electron_barrier_shift_eV": 0.02, "neighbours_at_the_interface": "2 Si at 1.97 to 2.05 Å and 4 Ti at 2.31 to 2.53 Å"}, "sites": [{"relaxed_in": "r2SCAN", "place": "the interior of Si", "sort": "in place of Si", "height_over_the_boundary_A": -14.1, "neighbours": "4 Si at 2.08 to 2.10 Å", "replaces_atom": 72, "counts_as_the_interface": false, "energy_eV": {"r2SCAN": 1.06, "HSE06": 1.25}, "raises_the_upper_ends_levels_against_the_lowers_by_eV": {"r2SCAN": -0.48}}, {"relaxed_in": "r2SCAN", "place": "the seventh atomic layer of Si", "sort": "in place of Si", "height_over_the_boundary_A": -8.7, "neighbours": "4 Si at 2.07 to 2.10 Å", "replaces_atom": 100, "counts_as_the_interface": false, "energy_eV": {"r2SCAN": 0.89}, "raises_the_upper_ends_levels_against_the_lowers_by_eV": {"r2SCAN": -0.44}}, {"relaxed_in": "r2SCAN", "place": "the third atomic layer of Si", "sort": "in place of Si", "height_over_the_boundary_A": -3.4, "neighbours": "4 Si at 2.03 to 2.08 Å", "replaces_atom": 142, "counts_as_the_interface": true, "energy_eV": {"r2SCAN": 0.36, "HSE06": 0.4}, "electron_barrier_shift_eV": {"r2SCAN": 0.32, "HSE06": 0.4}}, {"relaxed_in": "r2SCAN", "place": "the second atomic layer of Si", "sort": "in place of Si", "height_over_the_boundary_A": -2.1, "neighbours": "4 Si at 2.02 to 2.09 Å", "replaces_atom": 119, "counts_as_the_interface": true, "energy_eV": {"r2SCAN": 0.37}, "electron_barrier_shift_eV": {"r2SCAN": 0.19}}, {"relaxed_in": "r2SCAN", "place": "the first atomic layer of Si", "sort": "in place of Si", "height_over_the_boundary_A": -0.6, "neighbours": "4 Si at 2.06 to 2.13 Å and 1 Ti at 2.60 Å", "replaces_atom": 144, "counts_as_the_interface": true, "energy_eV": {"r2SCAN": 0.53}, "electron_barrier_shift_eV": {"r2SCAN": 0.09}}, {"relaxed_in": "r2SCAN", "place": "the first atomic layer of TiSi", "sort": "in place of Si", "height_over_the_boundary_A": 0.6, "neighbours": "2 Si at 2.00 to 2.02 Å and 2 Ti at 2.18 to 2.22 Å", "replaces_atom": 145, "moved_off_that_site_A": 0.9, "counts_as_the_interface": true, "energy_eV": {"r2SCAN": 0.25}, "electron_barrier_shift_eV": {"r2SCAN": -0.03}}, {"relaxed_in": "r2SCAN", "place": "the first atomic layer of TiSi", "sort": "in place of Si", "height_over_the_boundary_A": 0.9, "neighbours": "3 Si at 2.07 to 2.13 Å and 4 Ti at 2.42 to 2.73 Å", "replaces_atom": 166, "counts_as_the_interface": true, "energy_eV": {"r2SCAN": 0.26}, "electron_barrier_shift_eV": {"r2SCAN": 0.05}}, {"relaxed_in": "r2SCAN", "place": "the first atomic layer of TiSi", "sort": "in place of Si", "height_over_the_boundary_A": 1.0, "neighbours": "2 Si at 1.97 to 2.05 Å and 4 Ti at 2.30 to 2.53 Å", "replaces_atom": 114, "moved_off_that_site_A": 0.5, "counts_as_the_interface": true, "energy_eV": {"r2SCAN": 0.0, "HSE06": 0.0}, "electron_barrier_shift_eV": {"r2SCAN": 0.04, "HSE06": 0.04}}, {"relaxed_in": "r2SCAN", "place": "the interior of TiSi", "sort": "in place of Si", "height_over_the_boundary_A": 7.5, "neighbours": "2 Si at 2.16 to 2.20 Å and 7 Ti at 2.47 to 2.64 Å", "replaces_atom": 184, "counts_as_the_interface": false, "energy_eV": {"r2SCAN": 0.65}}, {"relaxed_in": "r2SCAN", "place": "the interior of TiSi", "sort": "in place of Si", "height_over_the_boundary_A": 8.7, "neighbours": "2 Si at 2.17 to 2.20 Å and 7 Ti at 2.45 to 2.74 Å", "replaces_atom": 225, "counts_as_the_interface": false, "energy_eV": {"r2SCAN": 0.63, "HSE06": 0.65}}], "change_in_an_electrons_potential_energy": {"about": "In r²SCAN, with the dopant on that lowest site: the median over the other atoms in slices of 4 Å, against the deep atoms of Si.", "height_over_the_boundary_A": [-29, -26, -22, -18, -14, -10, -6, -2, 2, 6, 10, 14, 16], "eV": [0.0, 0.0, 0.0, 0.0, 0.0, 0.0, 0.0, 0.0, -0.05, -0.04, -0.04, -0.04, -0.04]}, "structures": {"about": "Cartesian positions in Å, both relaxed in r²SCAN. The doped one has the lowest site at the interface, and began from PET-MAD's relaxed structure. Atoms count from 1.", "cell": [[-7.6993, 0.0, 0.0], [-3.8496, -11.5489, 0.0], [0.0, 0.0, 59.9851]], "boundary_z": 36.85, "held_atoms": [1, 2, 9, 10, 17, 18, 25, 26, 33, 34, 41, 42, 49, 50, 51, 52, 53, 54, 55, 56, 57, 58, 59, 60, 201, 202, 203, 204, 205, 206, 208, 209, 235, 236, 237, 238, 239, 240, 242, 243], "clean": ["Si -3.858 -9.931 7.873", "Si -5.783 -1.884 9.159", "Si -9.633 -11.512 10.518", "Si -3.859 -3.852 11.878", "Si -3.859 -1.927 13.238", "Si -1.934 -5.774 14.599", "Si -1.934 -3.849 15.960", "Si -7.708 -7.699 17.322", "Si -3.858 -6.081 7.873", "Si -9.633 -9.583 9.159", "Si -9.633 -7.663 10.518", "Si -3.859 -0.001 11.878", "Si -7.708 -9.625 13.238", "Si -1.934 -1.924 14.599", "Si -5.784 -11.548 15.958", "Si -7.708 -3.849 17.321", "Si -7.708 -9.932 7.874", "Si -1.934 -1.884 9.160", "Si -5.783 -11.512 10.518", "Si -7.708 -3.851 11.878", "Si -7.708 -1.927 13.238", "Si -5.784 -5.774 14.599", "Si -5.784 -3.849 15.959", "Si -3.859 -7.699 17.322", "Si -7.708 -6.081 7.873", "Si -5.783 -9.584 9.159", "Si -5.783 -7.663 10.518", "Si -0.009 -0.001 11.878", "Si -3.859 -9.625 13.238", "Si -5.783 -1.924 14.598", "Si -9.633 -11.548 15.958", "Si -3.859 -3.849 17.321", "Si -7.708 -2.232 7.874", "Si -5.783 -5.734 9.159", "Si -5.783 -3.814 10.518", "Si -3.859 -7.701 11.877", "Si -3.859 -5.776 13.238", "Si -9.633 -9.622 14.599", "Si -9.633 -7.698 15.961", "Si -7.709 -11.548 17.319", "Si -3.858 -2.232 7.874", "Si -1.933 -5.734 9.159", "Si -1.934 -3.813 10.518", "Si -7.708 -7.701 11.877", "Si -7.708 -5.776 13.238", "Si -5.784 -9.622 14.599", "Si -5.784 -7.698 15.960", "Si -3.859 -11.548 17.318", "H -3.858 -11.405 7.670", "H -3.859 -9.365 6.500", "H -3.858 -5.515 6.500", "H -3.858 -7.554 7.671", "H -7.708 -9.365 6.501", "H -7.708 -11.405 7.671", "H -7.708 -7.554 7.670", "H -7.708 -5.514 6.500", "H -7.708 -3.705 7.672", "H -7.708 -1.666 6.501", "H -3.858 -1.666 6.501", "H -3.858 -3.705 7.672", "Si -7.708 -5.774 18.683", "Si -5.784 -9.627 20.043", "Si -5.783 -7.702 21.402", "Si -0.009 -0.003 22.768", "Si -3.858 -9.627 24.128", "Si -5.785 -1.927 25.503", "Si -5.781 -0.001 26.867", "Si -3.852 -3.879 28.206", "Si -7.708 -1.923 18.679", "Si -5.783 -5.774 20.045", "Si -5.784 -3.845 21.402", "Si -3.859 -7.702 22.764", "Si -3.860 -5.769 24.112", "Si -9.632 -9.630 25.491", "Si -9.638 -7.693 26.830", "Si -7.702 -11.546 28.231", "Si -3.859 -5.773 18.683", "Si -9.634 -9.626 20.043", "Si -9.633 -7.701 21.402", "Si -3.860 -0.003 22.767", "Si -7.709 -9.627 24.127", "Si -1.935 -1.923 25.498", "Si -5.781 -11.544 26.862", "Si -7.721 -3.861 28.213", "Si -3.859 -1.923 18.679", "Si -1.934 -5.773 20.044", "Si -1.934 -3.844 21.401", "Si -7.708 -7.703 22.762", "Si -7.708 -5.773 24.112", "Si -5.784 -9.626 25.488", "Si -5.784 -7.685 26.825", "Si -3.857 -11.543 28.232", "Si -7.709 -9.625 18.682", "Si -1.934 -1.922 20.039", "Si -1.934 -0.002 21.406", "Si -7.709 -3.843 22.763", "Si -7.708 -1.925 24.136", "Si -5.784 -5.766 25.470", "Si -5.787 -3.861 26.856", "Si -3.865 -7.692 28.187", "Si -3.859 -9.625 18.681", "Si -5.784 -1.923 20.040", "Si -5.785 -0.001 21.405", "Si -3.859 -3.842 22.761", "Si -3.861 -1.923 24.135", "Si -1.934 -5.775 25.467", "Si -1.935 -3.863 26.839", "Si -7.708 -7.675 28.177", "Si -3.834 -1.960 29.558", "Si -1.946 -5.809 30.969", "Si -1.917 -3.900 32.336", "Si -7.688 -7.703 33.789", "Si -7.536 -5.810 35.227", "Si -4.627 -9.305 37.504", "Si -7.704 -9.576 29.544", "Si -1.930 -1.958 30.955", "Si -5.820 -11.521 32.233", "Si -7.665 -3.937 33.686", "Si -7.725 -1.875 34.763", "Si -5.546 -5.709 36.749", "Si -7.713 -1.939 29.573", "Si -5.799 -5.791 30.933", "Si -5.770 -3.879 32.291", "Si -3.909 -7.658 33.743", "Si -3.757 -5.735 35.166", "Si -9.731 -9.607 36.410", "Si -3.865 -9.591 29.568", "Si -5.763 -1.968 30.894", "Si -9.607 -11.525 32.125", "Si -3.862 -3.886 33.678", "Si -3.902 -1.893 34.922", "Si -1.785 -5.181 36.422", "Si -3.862 -5.800 29.585", "Si -9.621 -9.547 30.902", "Si -9.637 -7.700 32.403", "Si -7.779 -11.535 33.571", "Si -7.758 -9.695 35.081", "Si -1.911 -1.661 36.153", "Si -7.728 -5.784 29.582", "Si -5.798 -9.578 30.922", "Si -5.808 -7.680 32.344", "Si -11.512 -11.526 33.430", "Si -3.900 -9.708 34.920", "Si -5.879 -1.820 36.225", "Si -10.914 -11.506 37.156", "Ti -4.500 -7.218 38.788", "Ti -10.299 -9.972 39.094", "Ti -1.637 -0.213 38.438", "Ti -7.243 -9.142 38.001", "Si -5.168 -9.632 39.776", "Si -9.566 -7.716 37.968", "Si -8.085 -11.374 38.860", "Ti -6.217 -5.627 41.394", "Ti -4.461 -8.285 41.789", "Ti -7.342 -10.124 41.067", "Ti -9.154 -7.418 40.612", "Si -3.677 -6.067 40.881", "Si -6.653 -7.752 40.055", "Si -9.891 -9.631 41.631", "Ti -6.252 -1.584 38.875", "Ti -4.589 -4.208 39.148", "Ti -7.573 -6.041 38.372", "Ti -1.547 -3.304 38.162", "Si -7.106 -3.908 39.760", "Si -3.768 -2.017 38.203", "Si -6.699 -3.687 37.422", "Si -2.442 -5.573 38.844", "Ti -4.274 -11.388 41.417", "Ti -6.360 -2.520 41.804", "Ti -1.608 -4.359 41.050", "Ti -3.332 -1.653 40.736", "Si -5.553 -0.270 40.892", "Si -0.796 -1.966 40.119", "Si -4.127 -3.877 41.646", "Si -5.817 -10.706 36.060", "Si -7.009 -7.982 42.409", "Ti -8.041 -3.951 44.092", "Ti -6.277 -6.632 44.466", "Ti -9.178 -8.443 43.778", "Ti -3.259 -5.760 43.397", "Si -8.807 -6.306 45.092", "Si -5.502 -4.405 43.543", "Si -8.435 -6.089 42.733", "Si -4.030 -7.981 44.320", "Ti -2.165 -2.271 46.767", "Ti -8.088 -4.965 47.145", "Ti -3.293 -6.780 46.456", "Ti -5.072 -4.099 46.066", "Si -2.927 -4.641 47.770", "Si -7.316 -2.735 46.230", "Si -2.535 -4.412 45.436", "Si -5.842 -6.319 47.005", "Ti -3.985 -0.604 49.421", "Ti -2.210 -3.310 49.804", "Ti -5.107 -5.107 49.157", "Ti -6.876 -2.434 48.763", "Si -4.719 -2.963 50.497", "Si -1.430 -1.076 48.913", "Si -4.356 -2.752 48.125", "Si -7.660 -4.658 49.681", "Ti -9.635 -10.484 52.133", "Ti -4.007 -1.614 52.528", "Ti -6.910 -3.435 51.829", "Ti -0.989 -0.756 51.433", "Si -6.541 -1.296 53.156", "Si -7.087 -10.945 51.591", "Si -6.147 -1.068 50.814", "Si -1.759 -2.974 52.371", "Si -4.125 -10.956 53.485", "Si -1.207 -2.220 42.437", "Ti -6.129 -9.712 44.083", "Ti -0.489 -0.851 44.480", "Ti -3.399 -2.672 43.774", "Ti -9.024 -11.529 43.401", "Si -3.029 -0.530 45.101", "Si -3.569 -10.170 43.543", "Si -2.627 -0.305 42.766", "Si -5.946 -2.209 44.328", "Ti -7.948 -8.043 46.763", "Ti -6.158 -10.738 47.150", "Ti -5.216 -1.004 46.460", "Ti -10.848 -9.870 46.065", "Si -8.703 -10.412 47.772", "Si -5.394 -8.511 46.228", "Si -8.310 -10.184 45.439", "Si -7.762 -0.543 47.011", "Ti -9.760 -6.379 49.422", "Ti -7.983 -9.082 49.804", "Ti -10.882 -10.882 49.160", "Ti -4.953 -8.207 48.763", "Si -10.494 -8.737 50.497", "Si -7.205 -6.851 48.911", "Si -10.134 -8.525 48.124", "Si -5.734 -10.431 49.683", "Ti -3.860 -4.710 52.133", "Ti -9.781 -7.388 52.528", "Ti -4.986 -9.209 51.829", "Ti -6.764 -6.531 51.433", "Si -4.616 -7.071 53.156", "Si -9.012 -5.170 51.591", "Si -4.222 -6.841 50.812", "Si -7.533 -8.748 52.371", "Si -6.050 -5.181 53.485"], "doped": ["Si -3.858 -9.931 7.876", "Si -5.783 -1.884 9.162", "Si -9.629 -11.511 10.522", "Si -3.854 -3.844 11.882", "Si -3.851 -1.918 13.243", "Si -1.925 -5.761 14.605", "Si -1.922 -3.834 15.967", "Si -7.695 -7.680 17.330", "Si -3.858 -6.081 7.876", "Si -9.633 -9.583 9.162", "Si -9.629 -7.661 10.521", "Si -3.854 0.006 11.883", "Si -7.700 -9.616 13.243", "Si -1.925 -1.911 14.605", "Si -5.771 -11.533 15.965", "Si -7.695 -3.830 17.328", "Si -7.708 -9.932 7.876", "Si -1.934 -1.884 9.162", "Si -5.779 -11.511 10.522", "Si -7.703 -3.844 11.882", "Si -7.700 -1.918 13.243", "Si -5.775 -5.761 14.605", "Si -5.771 -3.834 15.966", "Si -3.846 -7.680 17.330", "Si -7.708 -6.081 7.876", "Si -5.783 -9.583 9.162", "Si -5.779 -7.661 10.522", "Si -0.004 0.006 11.883", "Si -3.851 -9.616 13.243", "Si -5.774 -1.911 14.605", "Si -9.621 -11.533 15.965", "Si -3.846 -3.830 17.329", "Si -7.708 -2.232 7.877", "Si -5.783 -5.734 9.161", "Si -5.779 -3.812 10.522", "Si -3.853 -7.693 11.882", "Si -3.851 -5.768 13.244", "Si -9.624 -9.609 14.605", "Si -9.621 -7.684 15.967", "Si -7.695 -11.529 17.327", "Si -3.858 -2.232 7.877", "Si -1.933 -5.733 9.161", "Si -1.930 -3.812 10.522", "Si -7.703 -7.693 11.882", "Si -7.700 -5.767 13.244", "Si -5.774 -9.609 14.605", "Si -5.772 -7.684 15.967", "Si -3.845 -11.529 17.326", "H -3.858 -11.404 7.673", "H -3.859 -9.365 6.503", "H -3.858 -5.515 6.503", "H -3.858 -7.554 7.673", "H -7.708 -9.365 6.503", "H -7.708 -11.405 7.674", "H -7.708 -7.554 7.672", "H -7.708 -5.514 6.503", "H -7.708 -3.705 7.675", "H -7.708 -1.666 6.504", "H -3.858 -1.666 6.503", "H -3.858 -3.705 7.675", "Si -7.692 -5.753 18.691", "Si -5.766 -9.602 20.052", "Si -5.762 -7.676 21.412", "Si 0.012 0.028 22.779", "Si -3.834 -9.594 24.140", "Si -5.759 -1.891 25.514", "Si -5.753 0.036 26.878", "Si -3.822 -3.840 28.221", "Si -7.692 -1.902 18.687", "Si -5.766 -5.749 20.054", "Si -5.764 -3.819 21.411", "Si -3.837 -7.670 22.775", "Si -3.835 -5.736 24.125", "Si -9.608 -9.593 25.504", "Si -9.610 -7.653 26.845", "Si -7.673 -11.506 28.240", "Si -3.843 -5.753 18.691", "Si -9.617 -9.601 20.052", "Si -9.613 -7.674 21.413", "Si -3.839 0.029 22.778", "Si -7.685 -9.595 24.139", "Si -1.910 -1.887 25.509", "Si -5.752 -11.507 26.873", "Si -7.688 -3.813 28.229", "Si -3.843 -1.902 18.688", "Si -1.917 -5.748 20.053", "Si -1.913 -3.818 21.411", "Si -7.687 -7.673 22.773", "Si -7.683 -5.741 24.124", "Si -5.759 -9.589 25.500", "Si -5.756 -7.647 26.839", "Si -3.829 -11.502 28.245", "Si -7.692 -9.604 18.690", "Si -1.917 -1.897 20.049", "Si -1.914 0.025 21.416", "Si -7.688 -3.813 22.773", "Si -7.684 -1.893 24.146", "Si -5.758 -5.729 25.483", "Si -5.758 -3.822 26.869", "Si -3.836 -7.650 28.203", "Si -3.843 -9.605 18.690", "Si -5.767 -1.898 20.049", "Si -5.764 0.025 21.415", "Si -3.837 -3.811 22.772", "Si -3.836 -1.892 24.145", "Si -1.908 -5.737 25.481", "Si -1.904 -3.824 26.855", "Si -7.680 -7.630 28.192", "Si -3.801 -1.918 29.569", "Si -1.913 -5.758 30.982", "Si -1.900 -3.849 32.353", "Si -7.656 -7.675 33.816", "Si -7.514 -5.768 35.227", "B -4.844 -9.521 37.896", "Si -7.673 -9.535 29.552", "Si -1.900 -1.909 30.970", "Si -5.779 -11.470 32.246", "Si -7.649 -3.883 33.700", "Si -7.732 -1.820 34.775", "Si -5.525 -5.674 36.748", "Si -7.677 -1.890 29.595", "Si -5.770 -5.740 30.956", "Si -5.744 -3.822 32.314", "Si -3.865 -7.602 33.725", "Si -3.736 -5.693 35.163", "Si -9.704 -9.549 36.430", "Si -3.833 -9.550 29.581", "Si -5.721 -1.912 30.915", "Si -9.542 -11.472 32.155", "Si -3.840 -3.816 33.708", "Si -3.879 -1.818 34.968", "Si -1.762 -5.094 36.385", "Si -3.834 -5.759 29.603", "Si -9.586 -9.506 30.913", "Si -9.590 -7.653 32.405", "Si -7.713 -11.466 33.620", "Si -7.673 -9.645 35.163", "Si -1.889 -1.508 36.191", "Si -7.695 -5.734 29.596", "Si -5.768 -9.532 30.930", "Si -5.783 -7.639 32.356", "Si -11.463 -11.477 33.430", "Si -3.817 -9.649 34.887", "Si -5.895 -1.715 36.232", "Si -10.956 -11.411 37.204", "Ti -4.490 -7.392 38.687", "Ti -10.372 -9.949 39.120", "Ti -1.650 -0.218 38.480", "Ti -7.170 -9.150 38.034", "Si -5.195 -9.666 39.829", "Si -9.511 -7.765 38.011", "Si -8.112 -11.357 38.871", "Ti -6.224 -5.634 41.387", "Ti -4.464 -8.292 41.795", "Ti -7.365 -10.129 41.094", "Ti -9.157 -7.434 40.626", "Si -3.703 -6.100 40.817", "Si -6.643 -7.745 40.063", "Si -9.906 -9.643 41.640", "Ti -6.279 -1.571 38.875", "Ti -4.597 -4.212 39.127", "Ti -7.570 -6.050 38.346", "Ti -1.553 -3.295 38.153", "Si -7.113 -3.918 39.746", "Si -3.786 -2.006 38.207", "Si -6.689 -3.650 37.415", "Si -2.462 -5.604 38.774", "Ti -4.279 -11.413 41.437", "Ti -6.367 -2.534 41.800", "Ti -1.625 -4.390 41.016", "Ti -3.354 -1.670 40.738", "Si -5.566 -0.279 40.898", "Si -0.808 -1.985 40.129", "Si -4.134 -3.905 41.629", "Si -5.608 -10.417 36.223", "Si -7.010 -7.986 42.414", "Ti -8.042 -3.963 44.093", "Ti -6.283 -6.640 44.469", "Ti -9.181 -8.453 43.777", "Ti -3.267 -5.779 43.372", "Si -8.815 -6.316 45.088", "Si -5.506 -4.418 43.535", "Si -8.441 -6.094 42.728", "Si -4.035 -7.990 44.322", "Ti -2.168 -2.281 46.765", "Ti -8.092 -4.974 47.142", "Ti -3.297 -6.788 46.455", "Ti -5.076 -4.108 46.062", "Si -2.931 -4.647 47.766", "Si -7.319 -2.744 46.229", "Si -2.544 -4.425 45.427", "Si -5.845 -6.326 47.005", "Ti -3.986 -0.609 49.421", "Ti -2.213 -3.314 49.802", "Ti -5.110 -5.111 49.156", "Ti -6.878 -2.438 48.763", "Si -4.721 -2.966 50.496", "Si -1.433 -1.081 48.912", "Si -4.359 -2.758 48.123", "Si -7.662 -4.661 49.680", "Ti -9.635 -10.484 52.133", "Ti -4.007 -1.614 52.528", "Ti -6.910 -3.435 51.829", "Ti -0.989 -0.756 51.433", "Si -6.541 -1.296 53.156", "Si -7.087 -10.945 51.591", "Si -6.147 -1.069 50.813", "Si -1.759 -2.974 52.371", "Si -4.125 -10.956 53.485", "Si -1.221 -2.248 42.437", "Ti -6.133 -9.724 44.086", "Ti -0.498 -0.866 44.477", "Ti -3.411 -2.689 43.765", "Ti -9.032 -11.539 43.406", "Si -3.036 -0.543 45.101", "Si -3.577 -10.180 43.551", "Si -2.638 -0.321 42.768", "Si -5.951 -2.222 44.325", "Ti -7.951 -8.049 46.763", "Ti -6.163 -10.746 47.149", "Ti -5.223 -1.012 46.458", "Ti -10.851 -9.877 46.068", "Si -8.707 -10.418 47.773", "Si -5.399 -8.518 46.229", "Si -8.313 -10.192 45.440", "Si -7.768 -0.551 47.009", "Ti -9.762 -6.383 49.422", "Ti -7.986 -9.086 49.804", "Ti -10.886 -10.886 49.159", "Ti -4.955 -8.211 48.763", "Si -10.496 -8.739 50.497", "Si -7.208 -6.855 48.911", "Si -10.136 -8.530 48.125", "Si -5.736 -10.434 49.682", "Ti -3.860 -4.710 52.133", "Ti -9.781 -7.388 52.528", "Ti -4.986 -9.209 51.829", "Ti -6.764 -6.531 51.433", "Si -4.616 -7.071 53.156", "Si -9.012 -5.170 51.591", "Si -4.223 -6.842 50.812", "Si -7.533 -8.748 52.371", "Si -6.050 -5.181 53.485"]}, "notes_on_the_results": {"warnings": ["In r²SCAN a site about halfway to the interior of Si differs from the like site there by −0.17 eV, so that reference depends on its depth or its neighbours."]}, "run_times": ["r²SCAN relaxation in our DFT code, 31 runs (243 to 244 atoms): 357 to 745 s each on 16 vCPUs (AMD EPYC).", "search of the dopant's sites with the learned potential PET-MAD (243 atoms): 1,509 s on 16 vCPUs (AMD EPYC).", "r²SCAN single point in our DFT code, 15 runs (2 to 243 atoms): 3 to 436 s each on 16 vCPUs (AMD EPYC).", "r²SCAN single point in our DFT code, 16 runs (243 to 486 atoms): 267 to 708 s each on 32 vCPUs (AMD EPYC).", "HSE06 single point in our DFT code, 5 runs (243 atoms): 233 to 641 s each on 60 vCPUs (AMD EPYC, Intel Xeon).", "HSE06 single point in our DFT code, 5 runs (243 atoms): 135 to 161 s each on 32 vCPUs (AMD EPYC).", "r²SCAN relaxation in our DFT code, 5 runs (486 atoms): 587 to 838 s each on 32 vCPUs (AMD EPYC).", "r²SCAN band edges of a bulk crystal in our DFT code, 2 runs (2 atoms): 5 s each on 16 vCPUs (AMD EPYC).", "HSE06 band edges of a bulk crystal in our DFT code (2 atoms): 7 s on 16 vCPUs (AMD EPYC)."]}